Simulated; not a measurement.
{"formula": "FeRh4Si2", "space_group": "R-3m", "property": "magnetic moments under pressure", "method": {"name": "r²SCAN, from cells of slightly less and more volume with the shape and atoms relaxed, at 0 K", "program": "dft", "known_error": "In our tests of r²SCAN on three strongly magnetic metals, the net moment's fall with pressure was within 12% of the measured one in two of them, but three times too small in YFe₂, and in 29 crystals whose d ln m/d ln V was 1 or more, another meta-GGA found no magnetic order in half, and typically differed by a factor of two in the rest."}, "notes": ["The remaining notes are on the crystal's structure and ground state.", "r²SCAN can give a metal moments that are too large, or that the real one lacks, and can choose the wrong order."], "caution": "The crystal's structure or ground state is in some doubt; see the notes after the results.", "values": {"log_moment_slope_with_log_volume": 0.51, "hydrostatic_bulk_modulus_GPa": 227}, "structure": {"cell": {"a": 4.066, "c": 19.99}, "sites": [["Fe", "3a", 0, 0, 0], ["Rh", "6c", 0, 0, 0.1255], ["Rh", "6c", 0, 0, 0.3753], ["Si", "6c", 0, 0, 0.2455]], "relaxed_in": "r²SCAN", "starting_structure": "a calculated one from the Alexandria database"}, "ground_state": {"method": "r²SCAN", "program": "dft", "energy_above_hull_meV_per_atom": 0, "magnetic_order": "ferromagnetic", "kind_of_order_is_decided_in_this_method": false}, "notes_on_the_results": {"notes": ["With 2% less and more volume (steps of 0.02 in ln V), and the shape and atoms relaxed, in the same magnetic order, the pressure changes by +4.76 and −4.31 GPa, which is a bulk modulus of 227 GPa. Each 1% of volume changes a by 0.32% and c by 0.37%.", "The integral of the spin density's size, which is 0.68 μB per atom, changes by −1.00% when squeezed and by +1.04% when stretched, so d ln m/d ln V is 0.51. The net moment changes by −0.024 and +0.026 μB per formula unit.", "The remaining notes are on the crystal's structure and ground state.", "The magnetic order is undecided, since the lowest states are too close to rank with confidence."]}, "run_times": {"this_property": ["r²SCAN relaxation in a fixed cell, 5 runs (7 atoms, 864 k-points, spin-polarised): from 12 s (2 steps) to 22 s (4 steps) on 16 vCPUs (AMD EPYC), summing to 81 s."]}}